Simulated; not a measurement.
{"formula": "Bi2Te3", "space_group": "R-3m", "property": "the electronic and static permittivities, Born charges and optical vibrations at Γ", "method": {"name": "the dielectric response, starting from the crystal as relaxed in PBE+D3", "program": "our DFT code", "as_run": ["Our DFT code calculated the response to a field and the vibrations at Γ by perturbation theory in PBE+D3, for the relaxed crystal. The k-mesh may be coarse for the vibrations. It wasn't refined further, since a small error in their forces would change the static permittivity by under 4%."], "in_general": "Perturbation theory gives the electronic permittivity and, except in most magnets, the Born charges. Where it can't take the ground state's functional, another stands in. Harmonic vibrations give the ions' part. Against measurements, r²SCAN's electronic permittivity was typically 5% off (HSE06's 2%), at worst 31% high or 66% low, and the top frequency 3%. Across 120 crystals, r²SCAN's static permittivity was typically 4% off below 20, and 21% above. Our DFT code gives the electrons' response and force constants. A repeat uses VASP. Our own scripts take slopes where runs give only forces or Berry phases, impose symmetry and sum rules, find the modes, and apply Gonze and Lee's formulas."}, "caution": "Some of these results are doubtful; see the notes after them.", "values": {"electronic_permittivity": null, "static_permittivity": null, "refractive_index": null, "birefringence": null, "lowest_optical_vibration_at_Γ_in_cm⁻¹": null, "highest_vibration_at_Γ_without_the_longitudinal_shift_in_cm⁻¹": null, "highest_vibration_at_Γ_with_the_longitudinal_shift_in_cm⁻¹": null}, "structure": {"cell": {"a": 4.383, "c": 30.388}, "sites": [["Bi", "6c", 0, 0, 0.4], ["Te", "3a", 0, 0, 0], ["Te", "6c", 0, 0, 0.2097]], "relaxed_in": "PBE+D3", "starting_structure": "a measured one from the Crystallography Open Database"}, "notes_on_the_results": {"notes": ["Our DFT code calculated the response to a field and the vibrations at Γ by perturbation theory in PBE+D3, for the relaxed crystal. The k-mesh may be coarse for the vibrations. It wasn't refined further, since a small error in their forces would change the static permittivity by under 4%.", "This tool's values are printed only as calculated, and are too unsure to count as results. In PBE+D3 the least direct gap is only 0.27 eV, which is under the limit that we set for relying on the response to a field.", "Electronic permittivity ε∞, with the ions held: 41.98 in the plane of a and b and 33.23 along c, with a mean of 39.06. Well below the gap and above the vibrations, the mean gives a refractive index of 6.250, and the birefringence is 0.714, with the lower index for a field along c. In PBE+D3, whose gaps are usually too narrow, the least direct gap is only 0.27 eV, and spin–orbit coupling is left out, so the index and the figures that follow from it may be far off.", "Born charges in e, as means over directions: Bi +6.71 (principal values +4.35, +7.88 and +7.88), Te1 −6.43, Te2 −3.49 (principal values −4.57, −4.57 and −1.34).", "Static permittivity, with the ions free and the cell held: 117 in the plane of a and b and 44.5 along c, with a mean of 93.1. Of the 54.0 that the ions add to the mean, 49.4 comes from the vibration at 69 cm⁻¹ (kinetic energy 57% Te and 43% Bi). The polar vibrations' mean frequency, weighted by what each adds and taken over inverse squares, is 71 cm⁻¹.", "Optical vibrations at Γ, without the longitudinal shift, in cm⁻¹: 41 (×2), 63, 69* (×2), 100* (×2), 105*, 111 (×2), 130*, 141. Those marked * are infrared-active. The lowest one's kinetic energy is 72% Bi and 28% Te, and the highest one's 55% Te and 45% Bi. With the field that a long polar wave brings, the polar vibrations reach 139 cm⁻¹ at most, so the highest frequency is still the 141 of one that isn't polar."], "on_the_method": {"caveats": ["This tool's values are printed only as calculated, and are too unsure to count as results.", "In PBE+D3, whose gaps are usually too narrow, the least direct gap is only 0.27 eV, and spin–orbit coupling is left out, so the index and the figures that follow from it may be far off."]}}, "run_times": {"this_calculation": ["Our DFT code, PBE+D3 DFPT Γ-point phonons, permittivity and Born charges with their ground state (5 atoms, 338 k-points, 6,400-point k-mesh for the field's response in a reduced basis): 21 min on 32 vCPUs (AMD EPYC).", "Our DFT code, PBE+D3 DFPT permittivity and Born charges with their ground state (5 atoms, 968 k-points, 11,616-point non-uniform k-mesh for the field's response in a reduced basis): 32 min on 32 vCPUs (AMD EPYC).", "Together these used 28 vCPU-hours."]}}